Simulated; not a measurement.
{"formula": "CuScTe2", "space_group": "C2/m", "property": "Bader charges", "method": {"name": "r²SCAN+rVV10, with Bader's analysis of the density", "program": "our DFT code", "known_error": "In our tests on over 100 crystals, our DFT code's and VASP's mean charges of an element differed by 0.01 e in the median, and by about 0.3 e at most, in perchlorates, where our DFT code's match a calculation with all the electrons."}, "notes": ["A Bader charge is not an oxidation state: in a salt it's usually smaller, and in an alloy it also counts how the atoms share the space.", "Our own script averages the atoms' charges, and gives any maximum of the density on a bond between two like atoms of a non-metal or metalloid to those atoms.", "The values leave out spin–orbit coupling.", "The remaining notes are on the crystal's structure and ground state.", "The ground state's two gaps alone don't show whether spin–orbit coupling has inverted the bands.", "r²SCAN+rVV10 puts Cu's and Ag's filled d levels too high, so such a compound's gap is typically 0.6 to 1.1 eV too narrow, and can close.", "With spin–orbit coupling a gap in r²SCAN+rVV10 is usually too narrow, unless the bands are inverted, so it needn't be nearer the real one than the gap without."], "caution": "The crystal's structure or ground state is in some doubt; see the notes after the results.", "structure": {"cell": {"a": 15.099, "b": 4.141, "c": 7.174, "beta": 116.93}, "sites": [["Cu", "4i", 0.0642, 0, 0.4122], ["Sc", "4i", 0.2606, 0, 0.2764], ["Te", "4i", 0.1276, 0, 0.8107], ["Te", "4i", 0.3795, 0, 0.7236]], "relaxed_in": "r²SCAN+rVV10", "starting_structure": "a calculated one, made by putting other elements into a structure from the Materials Project or the Crystallography Open Database and relaxing it with the learned potential PET-OMat"}, "values": {"mean_charges_e": {"Cu": 0.21, "Sc": 1.66, "Te": -0.93}, "mean_basin_volumes_Å3": {"Cu": 15.2, "Sc": 11.8, "Te": 36.5}}, "ground_state": {"method": "r²SCAN+rVV10", "program": "our DFT code", "energy_above_hull_meV_per_atom": 14, "magnetic_order": "none"}, "notes_on_the_results": {"notes": ["The remaining notes are on the crystal's structure and ground state.", "Another structure of this formula, one built by analogy with a form of AgScS₂, in space group R3m, lies 6 meV per atom below the crystal."]}, "run_times": {"this_property": ["Our DFT code, r²SCAN+rVV10 single point with Bader charges (8 atoms, 192 k-points): 30 s on 4 vCPUs (AMD EPYC)."]}}